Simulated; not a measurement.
{"series": "HF* → F* + H*, on the clean faces of conductors", "what_changes": "the face", "about": "These values are gathered from the members' own records, and the series may have further members that aren't given here. A pair of members is compared in the methods that have both. The methods disagree on it if two put it in opposite orders, each by more than any stated margin, and it's otherwise too close to tell if one is within that margin. Signs are counted likewise. A percentage is null where the mean size is within the margin. Agreement between methods doesn't show that they're right.", "quantities": [{"quantity": "the reaction's energy, in eV", "methods_and_checks": ["Plane-wave PAW DFT. rev-vdW-DF2 made the structures and vibrations, from starts that learned potentials proposed, and r²SCAN+rVV10, optB88-vdW and RPBE are single points on those structures. optB88-vdW is close kin to rev-vdW-DF2, so their agreement shows little, and RPBE has no dispersion, so it binds large fragments too weakly. A star marks what is adsorbed. Each fragment is alone in its cell on a clean face, where a film that grows is crowded and rough. Energies are electronic, with no zero-point energy unless they say so. Against 9 binding energies of H, O and small molecules on Ru, Rh and Ir, derived from measurements, the mean absolute error was 0.33 eV (29% of the mean size) in rev-vdW-DF2, 0.49 (43%) in r²SCAN+rVV10, 0.33 (29%) in optB88-vdW and 0.29 (25%) in RPBE. In rev-vdW-DF2, all of them were too strong. RPBE's error is mostly that of NH₃ and two alkanes, which it binds too weakly or not at all. In rev-vdW-DF2, 7 differences between them of over 0.2 eV (0.61 on average) were 25% off, and 100% had the right sign. So rev-vdW-DF2 missed our pass mark (0.2 eV and 25%, with differences under 50% off and 85% right in sign). Trends between faces are barely tested. No measured case had a halogen, a precursor or a large ligand, or was on Mo or a compound."], "members": [{"member": "Al₃Ta(110)", "rev-vdW-DF2": -1.32, "r²SCAN+rVV10": -1.38, "optB88-vdW": -1.43, "RPBE": -1.12}, {"member": "Al₃Ti(110)", "rev-vdW-DF2": -1.39, "r²SCAN+rVV10": -1.49, "optB88-vdW": -1.47, "RPBE": -1.09}, {"member": "C49-TiSi₂(021)", "rev-vdW-DF2": -1.5, "r²SCAN+rVV10": -1.72, "optB88-vdW": -1.52, "RPBE": -1.22}, {"member": "C54-TiSi₂(111)", "rev-vdW-DF2": -1.18, "r²SCAN+rVV10": -1.26, "optB88-vdW": -1.24, "RPBE": -1.07}, {"member": "C54-TiSi₂(131)", "rev-vdW-DF2": -1.43, "r²SCAN+rVV10": -1.42, "optB88-vdW": -1.51, "RPBE": -1.37}, {"member": "Co(0001)", "rev-vdW-DF2": -0.89, "r²SCAN+rVV10": -1.33, "optB88-vdW": -0.9, "RPBE": -0.53}, {"member": "CoAl(110)", "rev-vdW-DF2": -1.35, "r²SCAN+rVV10": -1.61, "optB88-vdW": -1.38, "RPBE": -1.01}, {"member": "CoSi(100)", "rev-vdW-DF2": -1.08, "r²SCAN+rVV10": -1.16, "optB88-vdW": -1.14, "RPBE": -1.0}, {"member": "CoSi₂(110)", "rev-vdW-DF2": -1.23, "r²SCAN+rVV10": -1.42, "optB88-vdW": -1.27, "RPBE": -1.02}, {"member": "CoSi₂(111)", "rev-vdW-DF2": -1.21, "r²SCAN+rVV10": -1.48, "optB88-vdW": -1.23, "RPBE": -1.03}, {"member": "CsCl-type RuSi(110)", "rev-vdW-DF2": -0.85, "r²SCAN+rVV10": -0.91, "optB88-vdW": -0.99, "RPBE": -0.67}, {"member": "Cu(111)", "rev-vdW-DF2": -0.23, "r²SCAN+rVV10": -0.61, "optB88-vdW": -0.25, "RPBE": 0.12}, {"member": "D0₂₃-ZrAl₃(110)", "rev-vdW-DF2": -1.88, "r²SCAN+rVV10": -2.02, "optB88-vdW": -1.97, "RPBE": -1.72}, {"member": "HfSi(210)", "rev-vdW-DF2": -1.36, "r²SCAN+rVV10": -1.37, "optB88-vdW": -1.45, "RPBE": -1.29}, {"member": "Ir(100)", "rev-vdW-DF2": -0.46, "r²SCAN+rVV10": -0.71, "optB88-vdW": -0.47, "RPBE": -0.15}, {"member": "Ir(111)", "rev-vdW-DF2": -0.08, "r²SCAN+rVV10": -0.24, "optB88-vdW": -0.11, "RPBE": 0.15}, {"member": "Ir(211)", "rev-vdW-DF2": -0.85, "r²SCAN+rVV10": -1.05, "optB88-vdW": -0.84, "RPBE": -0.73}, {"member": "IrAl(110)", "rev-vdW-DF2": -0.98, "r²SCAN+rVV10": -1.03, "optB88-vdW": -1.08, "RPBE": -0.94}, {"member": "IrSi(011)", "rev-vdW-DF2": -1.66, "r²SCAN+rVV10": -1.96, "optB88-vdW": -1.64, "RPBE": -1.52}, {"member": "MnP-type RhSi(011)", "rev-vdW-DF2": -1.58, "r²SCAN+rVV10": -1.77, "optB88-vdW": -1.68, "RPBE": -1.51}, {"member": "Mo(110)", "rev-vdW-DF2": -1.68, "r²SCAN+rVV10": -1.88, "optB88-vdW": -1.73, "RPBE": -1.46}, {"member": "Mo(111)", "rev-vdW-DF2": -1.51, "r²SCAN+rVV10": -1.59, "optB88-vdW": -1.6, "RPBE": -1.55}, {"member": "Mo(321)", "rev-vdW-DF2": -2.13, "r²SCAN+rVV10": -2.36, "optB88-vdW": -2.2, "RPBE": -2.09}, {"member": "Mo₃Si(110)", "rev-vdW-DF2": -1.04, "r²SCAN+rVV10": -1.08, "optB88-vdW": -1.06, "RPBE": -0.93}, {"member": "Mo₅Si₃(110)", "rev-vdW-DF2": -1.48, "r²SCAN+rVV10": -1.64, "optB88-vdW": -1.52, "RPBE": -1.3}, {"member": "NbSi₂(10-12)", "rev-vdW-DF2": -1.5, "r²SCAN+rVV10": -1.71, "optB88-vdW": -1.53, "RPBE": -1.21}, {"member": "NiAl(110)", "rev-vdW-DF2": -1.07, "r²SCAN+rVV10": -1.18, "optB88-vdW": -1.14, "RPBE": -0.93}, {"member": "NiSi(010)", "rev-vdW-DF2": -1.82, "r²SCAN+rVV10": -2.12, "optB88-vdW": -1.87, "RPBE": -1.64}, {"member": "NiSi(111)", "rev-vdW-DF2": -2.13, "r²SCAN+rVV10": -2.44, "optB88-vdW": -2.2, "RPBE": -2.01}, {"member": "NiSi₂(111)", "rev-vdW-DF2": -1.61, "r²SCAN+rVV10": -1.89, "optB88-vdW": -1.7, "RPBE": -1.49}, {"member": "Ni₂Al₃(10-11)", "rev-vdW-DF2": -2.16, "r²SCAN+rVV10": -2.26, "optB88-vdW": -2.31, "RPBE": -2.09}, {"member": "Pt(111)", "rev-vdW-DF2": 0.49, "r²SCAN+rVV10": 0.3, "optB88-vdW": 0.53, "RPBE": 0.74}, {"member": "PtSi(011)", "rev-vdW-DF2": -2.21, "r²SCAN+rVV10": -2.59, "optB88-vdW": -2.24, "RPBE": -2.17}, {"member": "Rh(100)", "rev-vdW-DF2": -0.45, "r²SCAN+rVV10": -0.67, "optB88-vdW": -0.47, "RPBE": -0.19}, {"member": "Rh(111)", "rev-vdW-DF2": -0.21, "r²SCAN+rVV10": -0.47, "optB88-vdW": -0.2, "RPBE": 0.13}, {"member": "Rh(211)", "rev-vdW-DF2": -0.64, "r²SCAN+rVV10": -0.8, "optB88-vdW": -0.65, "RPBE": -0.52}, {"member": "RhAl(110)", "rev-vdW-DF2": -1.09, "r²SCAN+rVV10": -1.22, "optB88-vdW": -1.14, "RPBE": -0.88}, {"member": "Ru(0001)", "rev-vdW-DF2": -0.79, "r²SCAN+rVV10": -0.95, "optB88-vdW": -0.78, "RPBE": -0.57}, {"member": "RuAl(110)", "rev-vdW-DF2": -1.26, "r²SCAN+rVV10": -1.37, "optB88-vdW": -1.3, "RPBE": -0.98}, {"member": "TaSi₂(10-12)", "rev-vdW-DF2": -1.34, "r²SCAN+rVV10": -1.49, "optB88-vdW": -1.38, "RPBE": -1.17}, {"member": "Ti₅Si₃(0001)", "note": "HF* has no spin in r²SCAN+rVV10, which would make the slab a stronger magnet. Its energy includes rev-vdW-DF2's change with spin less the clean slab's, of -0.01 eV. HF* had the program's warning on its electronic state: unconfirmed state. F* has no spin in r²SCAN+rVV10, which would make the slab a stronger magnet. Its energy includes rev-vdW-DF2's change with spin less the clean slab's, of -0.04 eV. F* had the program's warning on its electronic state: changed order, unconfirmed state. H* has no spin in r²SCAN+rVV10, which would make the slab a stronger magnet. Its energy includes rev-vdW-DF2's change with spin less the clean slab's, of -0.03 eV. H* had the program's warning on its electronic state: changed order, unconfirmed state.", "rev-vdW-DF2": -3.4, "r²SCAN+rVV10": -3.6, "optB88-vdW": -3.44, "RPBE": -3.04}, {"member": "W(110)", "rev-vdW-DF2": -1.61, "r²SCAN+rVV10": -1.81, "optB88-vdW": -1.64, "RPBE": -1.44}, {"member": "ZrSi₂(021)", "rev-vdW-DF2": -1.6, "r²SCAN+rVV10": -1.78, "optB88-vdW": -1.63, "RPBE": -1.47}, {"member": "hexagonal MoSi₂(10-11)", "rev-vdW-DF2": -1.44, "r²SCAN+rVV10": -1.65, "optB88-vdW": -1.5, "RPBE": -1.22}, {"member": "tetragonal MoSi₂(110)", "rev-vdW-DF2": -0.93, "r²SCAN+rVV10": -0.89, "optB88-vdW": -1.01, "RPBE": -0.81}, {"member": "tetragonal MoSi₂(112)", "rev-vdW-DF2": -1.98, "r²SCAN+rVV10": -2.2, "optB88-vdW": -2.05, "RPBE": -1.92}, {"member": "tetragonal WSi₂(112)", "rev-vdW-DF2": -2.08, "r²SCAN+rVV10": -2.32, "optB88-vdW": -2.15, "RPBE": -2.02}, {"member": "β-Mo₂N(001)", "rev-vdW-DF2": -1.42, "r²SCAN+rVV10": -1.52, "optB88-vdW": -1.44, "RPBE": -1.35}, {"member": "γ-TiAl(110)", "rev-vdW-DF2": -1.77, "r²SCAN+rVV10": -1.86, "optB88-vdW": -1.85, "RPBE": -1.44}, {"member": "δ-Ni₂Si(100)", "rev-vdW-DF2": -0.8, "r²SCAN+rVV10": -0.85, "optB88-vdW": -0.83, "RPBE": -0.7}, {"member": "η₂-CuAl(001)", "rev-vdW-DF2": -1.7, "r²SCAN+rVV10": -1.68, "optB88-vdW": -1.9, "RPBE": -1.69}, {"member": "θ-CuAl₂(001)", "rev-vdW-DF2": -1.64, "r²SCAN+rVV10": -1.6, "optB88-vdW": -1.82, "RPBE": -1.59}, {"member": "θ-CuAl₂(101)", "rev-vdW-DF2": -1.54, "r²SCAN+rVV10": -1.84, "optB88-vdW": -1.62, "RPBE": -1.45}]}, {"quantity": "the barrier, as the rise from the reactants to the highest of them, the top and the products, in eV"}]}